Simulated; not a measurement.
{"series": "A radical breaks one of a surface atom's bonds (the surface: Si₀.₅Ge₀.₅(100)-(2×1), with one F on each dimer atom; the site: 3; the bond: to *Si (a back bond); the atom's end groups: F₂; the atom's bonds to the solid: 2; the atom that the radical attacks: the reacting one; the earlier steps: 1 × F₂)", "what_changes": "the etchant", "about": "These values are gathered from the members' own records, and the series may have further members that aren't given here. A pair of members is compared in the methods that have both. The methods disagree on it if two put it in opposite orders, each by more than any stated margin, and it's otherwise too close to tell if one is within that margin. Signs are counted likewise. A percentage is null where the mean size is within the margin. Agreement between methods doesn't show that they're right.", "quantities": [{"quantity": "the reaction energy, in eV", "methods_and_checks": ["Plane-wave PAW DFT on slabs in the DFT code, with no zero-point terms. A learned potential proposed the structures, r²SCAN+rVV10 converged them, and any other method is a single point on those. For five abstractions of H from silanes and germane by H or Br atoms in the gas, whose measured activation energies are 0.03 to 0.22 eV, r²SCAN+rVV10 and HSE06-D3(BJ) gave no barrier, and CCSD(T) on r²SCAN+rVV10's paths was 67% too low, so all missed our mark. The highest step of one atom's removal didn't predict the measured activation energies of eight whole etches of Si and SiO₂, and missed our mark. Three of those, all by halogens or their atoms, had a stage for which no path to a stable product was found, and the other five were off by 0.8 eV on average (about 80%). RPBE has no dispersion term, so can put a state that dispersion binds, as it does a large adsorbed molecule, far too high. The methods' agreement is therefore also counted without it."], "members": [{"member": "F", "note": "Its own record lists a doubt. One of its states has partly filled levels, and so no true spin state.", "r²SCAN+rVV10": -3.07, "HSE06-D3(BJ)": -2.83, "rev-vdW-DF2": -3.2, "RPBE": -2.83}, {"member": "H", "note": "Its own record lists a doubt. A search for the etchant's first reaction there has a record of its own. It's to the lowest product found. The first search's product gives -1.22 eV in r²SCAN+rVV10.", "r²SCAN+rVV10": -1.32, "HSE06-D3(BJ)": -1.22, "rev-vdW-DF2": -1.42, "RPBE": -1.21}], "agreement": {"margin": 0.03, "all methods but RPBE": {"on_each_member's_sign": {"agree": 2, "disagree": 0}, "on_each_pair's_order": {"agree": 1, "disagree": 0}}, "all methods": {"on_each_member's_sign": {"agree": 2, "disagree": 0}, "on_each_pair's_order": {"agree": 1, "disagree": 0}}, "HSE06-D3(BJ) against r²SCAN+rVV10": {"on_each_member's_sign": {"agree": 2, "disagree": 0}, "on_each_pair's_order": {"agree": 1, "disagree": 0}, "mean_difference": 0.17, "mean_absolute_difference_as_percent_of_the_mean_size": 7.7, "mean_absolute_difference_in_changes_between_members_as_percent_of_their_mean_size": 8.0}, "rev-vdW-DF2 against r²SCAN+rVV10": {"on_each_member's_sign": {"agree": 2, "disagree": 0}, "on_each_pair's_order": {"agree": 1, "disagree": 0}, "mean_difference": -0.115, "mean_absolute_difference_as_percent_of_the_mean_size": 5.2, "mean_absolute_difference_in_changes_between_members_as_percent_of_their_mean_size": 1.7}, "RPBE against r²SCAN+rVV10": {"on_each_member's_sign": {"agree": 2, "disagree": 0}, "on_each_pair's_order": {"agree": 1, "disagree": 0}, "mean_difference": 0.175, "mean_absolute_difference_as_percent_of_the_mean_size": 8.0, "mean_absolute_difference_in_changes_between_members_as_percent_of_their_mean_size": 7.4}}}]}